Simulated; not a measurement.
{"formula": "BaSi6ON8", "space_group": "Imm2", "property": "point defect", "of": {"defect": "N on O's site"}, "method": {"name": "r²SCAN supercell at one k-point, searched from several starting structures in PBEsol, relaxed in VASP, given its energies by single points in our DFT code, corrected for its size, and set against HSE06's band edges", "program": "VASP 6.6.1 for the supercells' structures, with our DFT code for their energies, our DFT code for the band edges and the permittivity, and pydefect 0.10.1 for the correction", "known_error": "This sort of defect wasn't checked systematically, but donors' levels deeper than 0.1 eV were 0.4 eV from measured ones on average, and anion vacancies' 0.6 eV; formation energies were 0.5 eV off for Schottky and Frenkel pairs, nearly all in halides, and a like calculation of neutral oxygen vacancies was 0.8 eV off. All those tests but the oxygen vacancies' had VASP's energies for the supercells, and not our DFT code's. The cells weren't relaxed again in our DFT code, which would usually change the energies only slightly. A capture's relaxation and emission peak are more sensitive to that."}, "notes": ["Charges from +1 to −1 were calculated, in a supercell of 64 atoms whose images lie 9.5 Å apart. There, at one mean-value k-point, away from Γ, VASP relaxed seven defect structures with PBEsol, and then, with r²SCAN, the best at each charge that the defect held. A relaxation stops, often at its first step in the second functional, once it is predicted to gain under 4 meV more in the first or 8 meV in the second, and that gain is counted. One that runs out of steps may have up to 50 meV left. The size correction (after Kumagai and Oba) uses a static permittivity of 11.3 to 11.9 by axis.", "The remaining notes are on the crystal's structure and ground state.", "The gap in r²SCAN is typically 20 to 30% too narrow, by our tests."], "caution": "Some of these results are doubtful; see the notes after them.", "structure": {"cell": {"a": 8.12, "b": 9.717, "c": 4.841}, "sites": [["Ba", "2a", 0, 0, 0], ["Si", "4d", 0, 0.339, 0.4615], ["Si", "8e", 0.1959, 0.3406, 0.9653], ["O", "2b", 0, 0.5, 0.379], ["N", "4c", 0.2282, 0, 0.4356], ["N", "4d", 0, 0.3121, 0.8111], ["N", "8e", 0.1747, 0.2776, 0.3037]], "relaxed_in": "r²SCAN", "starting_structure": "a calculated one from the Materials Project"}, "values": {"host_band_gap_eV": 5.62, "stable_charges": null, "transition_levels": [{"charges": "0/-1", "above_valence_band_eV": 1.58, "below_conduction_band_eV": 4.04}], "formation_energy_with_fermi_level_at_valence_band_top_eV": {"+1": null, "0": 1.74, "-1": 3.32}, "formation_energy_with_fermi_level_in_mid_gap_eV": 0.51, "growth_for_these_energies": {"favours_the_defect": "most", "chemical_potentials_from_elements_at_0_K_eV": {"N": -1.03, "O": -4.32}, "in_equilibrium_with": ["N₂ gas at 1000 K and 1 bar", "solid BaSi₇N₁₀ from the Materials Project", "solid BaSi₂O₂N₂ from the Materials Project"]}, "opposite_growth": {"chemical_potentials_from_elements_at_0_K_eV": {"N": -2.25, "O": -4.79}, "in_equilibrium_with": ["elemental Si", "solid Si₃N₄ from the Materials Project", "solid Ba₃Si₆O₉N₄ from the Materials Project"], "adds_to_formation_energy_eV": 0.74}, "unpaired_electrons": {"0": 1, "-1": 0}, "capture_of_a_carrier": {"charge_before": 0, "captures": "electron", "zero_phonon_line_eV": 4.04, "relaxation_energy_eV": null, "mean_phonon_energy_meV": null, "huang_rhys_factor": null, "classical_barrier_to_nonradiative_capture_eV": null, "emission_peak_if_radiative_eV": null, "emission_width_at_300_K_eV": null}}, "ground_state": {"method": "r²SCAN", "program": "our DFT code", "energy_above_hull_meV_per_atom": 0, "magnetic_order": "none"}, "notes_on_the_results": {"notes": ["Aligned by the mean electrostatic potential, HSE06's valence-band top lies 0.66 eV below r²SCAN's, and its conduction-band bottom 0.19 eV above r²SCAN's, whose gap is 4.77 eV with the supercell's settings. Unless it is said below, a deep level stays put while those edges move, so its depth changes by that edge's shift.", "The formation energies and levels are from single points in our DFT code with r²SCAN, at the same k-point, on the structures that VASP relaxed: the perfect cell's and the defect's at charges of +1, 0 and −1. The elements' energies are our DFT code's too, as the chemical potentials are. The structures, the spins, the orbitals that decide which states count and the relaxation that follows a capture are VASP's. So are r²SCAN's own gap and band edges above, and the energy by which the perfect crystal traps a carrier, which therefore compares only roughly with the energies here.", "It isn't known whether the defect can turn positive.", "At a charge of −1, it has 2 Si at 1.62 Å, where O had 2 Si at 1.61 Å. At a charge of 0, with one unpaired electron and 66% of the atoms' spin on one N, it has 2 Si at 1.69 Å, where O had 2 Si at 1.61 Å.", "At a charge of 0 the defect can capture an electron from the conduction-band bottom, which frees 4.04 eV. The energy that the atoms then give to phonons is too sensitive to the small forces that were left on the initial structure, so it isn't given, and nor is what follows from it. Any error in HSE06's gap passes into these energies. The electron is taken from its band's edge, though by this method it first traps itself in this crystal, by perhaps 0.47 eV, which would lower the zero-phonon line by as much.", "N₂ and O₂ are taken as no richer than at 1000 K and 1 bar, and all else is at 0 K. With the Fermi level less than 2.30 eV below the conduction-band bottom its energy is below zero, so it would form until it had pushed the Fermi level back.", "At a charge of +1, where it isn't stable, the last carriers may be the band's own, which only so small a cell holds near the defect. Only the nearest neighbours are listed, so longer bonds may be left out. HSE06 often makes so wide a gap too narrow, by a few tenths of an eV or, in the widest, by over 2 eV, so levels may lie further from one edge or both than is given, and one just inside the true gap may be missed. The edges' error also passes into the formation energies of charged states, and of those with a shallow or localised carrier.", "With two or more holes, this defect may have a lower structure than the search found, since the atoms around it can then bond or move in more ways than were tried. So the values that this is likeliest to change aren't given, and the others are for the structures that were found."]}, "run_times": {"this_property": ["Our DFT code, r²SCAN single point, 5 runs: from 7 s (16 atoms, 45 k-points) to 54 s (64 atoms, 1 k-point, spin-polarised) on 4 vCPUs, summing to 2.5 min.", "Our DFT code, HSE06 single point with band energies (16 atoms, 32 k-points, bands at 3 k-points): 35 s on 16 vCPUs (AMD EPYC).", "Our DFT code, r²SCAN single point with band energies (16 atoms, 108 k-points, bands at 4 k-points): 18 s on 4 vCPUs (AMD EPYC).", "Our DFT code, r²SCAN DFPT Γ-point phonons, permittivity and Born charges with their ground state (16 atoms, 45 k-points, further k-points of its own for the field's response): 31 s on 16 vCPUs (AMD EPYC).", "pydefect, finite-size charge corrections, 9 runs: 1 to 3 s each on 4 vCPUs (AMD EPYC), summing to 17 s.", "Its runs, timed or not, include those on the perfect crystal, and any on an element, but not those behind its hull of competing phases."]}}